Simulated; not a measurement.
{"material": "amorphous Hf₈₃Al₁₇ oxide", "family": "amorphous high-κ oxides", "design": {"base": "Hf", "second": "Al", "second_percent": 17, "third": null, "third_percent": 0, "fourth": null, "fourth_percent": 0, "nitrogen": 0}, "nominal_atomic_percent": {"Al": 5.83, "Hf": 28.47, "O": 65.69}, "method": "One cell of this glass, which learned potentials quenched from the melt and DFT then relaxed. One cell's values scatter about the glass's. Springs kept the hot anions from pairing. So fast a quench leaves more disorder than a real glass has, and the composition may really crystallise or unmix. VASP then calculated the cells in r²SCAN+rVV10 at one k-point, without spin. A cell counts as relaxed if no force is over 0.15 eV/Å. A learned potential proposes how the ions follow a strain or a field, and directions in which it slides are pinned. That can leave one cell's modulus a fifth too high. The moduli are Voigt's averages, an upper bound. Neighbours are counted within 1.32 times the cation's usual distance to its three nearest anions, and their means are over the cations. The mean bond length averages each kind of bond's median. The formation energy is from the elements' crystals and molecules, whose runs had their own cutoff and k-meshes, with no correction. The electrons' responses are plain r²SCAN's. The spectrum is of independent electrons on a finer mesh, with the empty bands raised by HSE06's shift. Tauc's line is fitted where α is 30,000 to 200,000 per cm, and no gap is given where it ends well below the cells' lowest transitions. The index is at 633 nm, from ε∞ in a finite field, with that spectrum's dispersion.", "check_against_measurements": {"summary": "Against measurements on dense films and bulk glasses of oxides and oxynitrides, this method's mean error, and its root-mean-square error in a change, were: density 1% low and 5% (45 cases); Young's modulus 18% low and 21% (29 cases); index 1% high and 3% (34 cases); dielectric constant κ 3% low and 37% (76 cases); Tauc gap 13% low and 23% (31 cases, and 1 with no value). Over amorphous materials of all sorts, they were 1% high and 2% for 50 bond lengths, and 1% high and 13% for 53 coordination numbers. No formation energy or thermal conductivity was compared.", "properties": {"density": {"bar": "met", "least_change_taken_as_resolved": "12%"}, "Young's modulus": {"bar": "missed, with an error in a change of 21% (23% among films), against a bar of 11% and 64% for predicting no change", "least_change_taken_as_resolved": "26%"}, "refractive index": {"bar": "missed, with an error in a change of 4.1% among films, against a bar of 3.5% and 19% for predicting no change", "least_change_taken_as_resolved": "7%"}, "dielectric constant κ": {"bar": "missed, with an error in a change of 37% (45% among films), against a bar of 15% and 90% for predicting no change", "least_change_taken_as_resolved": "57%"}, "Tauc gap": {"bar": "missed, with an error in a change of 23%, against a bar of 9% and 39% for predicting no change", "least_change_taken_as_resolved": "26%"}, "mean bond length": {"bar": "missed, with an error in a change of 2.7% among films, against a bar of 2% and 22% for predicting no change", "least_change_taken_as_resolved": "4%"}, "mean coordination number": {"bar": "missed, with an error in a change of 13% (15% among films), against a bar of 10% and 69% for predicting no change", "least_change_taken_as_resolved": "17%"}}}, "atoms_in_the_cell": {"Al": 6, "Hf": 29, "O": 67}, "density_g_per_cm3": 8.923, "youngs_modulus_gpa": 178.207, "mean_coordination": 6.257, "mean_bond_length_angstrom": 2.072, "formation_energy_ev_per_atom": -3.675, "bulk_modulus_gpa": 162.432, "shear_modulus_gpa": 67.649, "failures": [], "structure_from_the_learned_potential": {"cubic_cell_side_angstrom": 10.629, "positions_angstrom": {"Al": [[0.674, 1.919, 1.245], [2.129, 2.451, 9.169], [2.375, 9.979, 8.03], [4.79, 5.57, 0.235], [3.971, 7.702, 6.745], [1.289, 4.157, 6.42]], "Hf": [[6.086, 10.586, 5.799], [2.472, 9.689, 1.747], [2.577, 7.27, 10.128], [8.137, 8.782, 7.622], [9.356, 5.634, 5.552], [5.786, 10.247, 2.312], [2.452, 4.492, 1.601], [7.552, 7.369, 0.211], [10.479, 7.381, 1.962], [0.192, 1.01, 6.682], [6.731, 7.592, 4.903], [9.705, 4.822, 0.16], [10.407, 9.59, 10.103], [3.697, 4.826, 8.128], [8.21, 1.736, 1.082], [3.157, 0.91, 4.942], [1.009, 8.848, 4.827], [4.406, 4.334, 4.912], [5.178, 9.172, 9.542], [7.32, 5.046, 2.677], [5.418, 1.947, 8.142], [8.697, 10.249, 3.854], [7.594, 2.88, 5.252], [3.53, 7.104, 3.4], [6.834, 5.62, 8.014], [8.388, 1.295, 8.506], [10.616, 2.949, 3.994], [0.429, 6.921, 7.999], [4.452, 2.042, 0.512]], "O": [[1.093, 8.307, 0.674], [0.89, 0.188, 0.824], [3.107, 5.065, 3.456], [5.17, 3.652, 6.894], [5.526, 4.88, 9.319], [7.895, 4.483, 6.564], [1.833, 3.721, 8.062], [6.908, 8.966, 3.504], [8.845, 4.047, 4.0], [9.207, 8.516, 0.715], [3.328, 9.212, 10.562], [3.835, 9.028, 7.944], [9.452, 2.053, 5.414], [4.802, 0.607, 9.648], [8.143, 6.41, 4.031], [0.453, 4.717, 4.865], [3.023, 5.174, 10.12], [10.546, 7.5, 6.001], [6.311, 9.037, 0.611], [10.153, 2.865, 0.213], [6.162, 1.551, 1.447], [0.434, 6.06, 9.821], [7.863, 6.979, 6.612], [1.652, 0.897, 8.502], [6.242, 6.129, 1.257], [1.623, 7.889, 3.073], [7.906, 0.001, 2.063], [2.912, 4.84, 6.159], [1.373, 2.367, 5.614], [7.896, 9.442, 5.696], [2.883, 7.798, 5.311], [4.826, 0.056, 4.221], [5.408, 8.644, 6.008], [6.739, 10.197, 8.137], [6.827, 7.713, 8.91], [9.583, 10.31, 7.844], [7.194, 1.029, 4.388], [9.793, 1.64, 2.53], [0.545, 5.382, 1.664], [1.27, 8.809, 8.792], [5.299, 6.353, 4.209], [1.889, 10.239, 6.322], [4.434, 0.861, 6.683], [9.901, 8.603, 3.449], [3.816, 2.609, 4.328], [8.19, 5.621, 9.612], [3.82, 0.589, 1.694], [8.987, 0.474, 10.266], [9.912, 2.303, 7.938], [8.807, 6.205, 1.495], [10.53, 5.172, 7.196], [4.468, 3.97, 1.205], [3.904, 2.844, 9.129], [6.29, 3.889, 4.03], [2.192, 2.55, 0.309], [8.042, 3.77, 1.363], [4.587, 7.19, 9.944], [10.339, 10.418, 5.106], [6.983, 2.289, 9.514], [2.021, 10.427, 3.673], [1.423, 2.905, 2.579], [5.026, 6.283, 7.115], [7.071, 1.663, 6.848], [9.505, 8.004, 8.85], [2.524, 6.69, 8.024], [3.227, 6.495, 1.418], [4.221, 8.772, 2.532]]}}, "structure_relaxed_by_dft": {"cubic_cell_side_angstrom": 10.605, "positions_angstrom": {"Al": [[0.67, 1.917, 1.25], [2.11, 2.454, 9.158], [2.375, 9.96, 8.027], [4.783, 5.551, 0.231], [3.962, 7.683, 6.732], [1.29, 4.158, 6.399]], "Hf": [[6.07, 10.553, 5.787], [2.475, 9.668, 1.747], [2.556, 7.256, 10.119], [8.114, 8.757, 7.59], [9.33, 5.613, 5.536], [5.768, 10.232, 2.319], [2.444, 4.473, 1.601], [7.534, 7.359, 0.203], [10.441, 7.353, 1.972], [0.198, 1.005, 6.665], [6.731, 7.576, 4.879], [9.683, 4.807, 0.155], [10.394, 9.565, 10.111], [3.682, 4.82, 8.118], [8.175, 1.723, 1.045], [3.144, 0.902, 4.946], [1.002, 8.828, 4.813], [4.404, 4.335, 4.903], [5.168, 9.146, 9.52], [7.308, 5.028, 2.658], [5.401, 1.943, 8.122], [8.691, 10.246, 3.834], [7.576, 2.865, 5.224], [3.511, 7.08, 3.395], [6.813, 5.6, 7.991], [8.369, 1.281, 8.467], [10.594, 2.937, 3.983], [0.422, 6.918, 7.985], [4.451, 2.037, 0.509]], "O": [[1.087, 8.296, 0.696], [0.895, 0.194, 0.832], [3.108, 5.045, 3.45], [5.159, 3.648, 6.883], [5.518, 4.851, 9.302], [7.87, 4.463, 6.538], [1.834, 3.716, 8.036], [6.887, 8.957, 3.492], [8.825, 4.036, 3.973], [9.185, 8.49, 0.731], [3.319, 9.195, 10.531], [3.825, 9.004, 7.929], [9.421, 2.035, 5.391], [4.782, 0.603, 9.63], [8.141, 6.4, 4.008], [0.454, 4.713, 4.85], [3.012, 5.158, 10.099], [10.506, 7.506, 6.009], [6.295, 9.019, 0.608], [10.149, 2.855, 0.189], [6.149, 1.551, 1.456], [0.435, 6.077, 9.823], [7.847, 6.953, 6.592], [1.648, 0.9, 8.485], [6.227, 6.116, 1.244], [1.606, 7.844, 3.08], [7.898, 10.604, 2.038], [2.906, 4.849, 6.143], [1.378, 2.365, 5.596], [7.887, 9.422, 5.664], [2.881, 7.793, 5.301], [4.796, 0.026, 4.226], [5.42, 8.608, 6.019], [6.72, 10.182, 8.108], [6.798, 7.701, 8.883], [9.541, 10.298, 7.76], [7.152, 1.024, 4.356], [9.77, 1.646, 2.507], [0.529, 5.349, 1.671], [1.262, 8.797, 8.787], [5.288, 6.341, 4.206], [1.877, 10.207, 6.318], [4.416, 0.854, 6.678], [9.87, 8.584, 3.454], [3.833, 2.594, 4.344], [8.179, 5.615, 9.571], [3.816, 0.589, 1.694], [8.982, 0.456, 10.223], [9.887, 2.308, 7.91], [8.774, 6.184, 1.485], [10.503, 5.167, 7.182], [4.47, 3.968, 1.209], [3.889, 2.837, 9.109], [6.277, 3.884, 4.01], [2.191, 2.553, 0.318], [8.035, 3.756, 1.342], [4.573, 7.163, 9.924], [10.339, 10.421, 5.063], [6.971, 2.256, 9.521], [2.021, 10.393, 3.665], [1.44, 2.88, 2.588], [5.011, 6.265, 7.104], [7.048, 1.663, 6.827], [9.471, 8.006, 8.844], [2.507, 6.686, 8.007], [3.197, 6.481, 1.419], [4.213, 8.743, 2.522]]}}, "run_times": ["melt and quench on the learned potential PET-MAD-S 1.6, 4 runs (99 to 102 atoms): 5,685 to 7,754 s each on 4 vCPUs (AMD EPYC).", "r²SCAN+rVV10 relaxation in VASP, 6 runs (99 to 102 atoms): 296 to 862 s each on 16 vCPUs (AMD EPYC, Intel Xeon).", "r²SCAN response to a field in VASP, 4 runs (99 to 102 atoms): 905 to 1,608 s each on 16 vCPUs (AMD EPYC, Intel Xeon).", "r²SCAN+rVV10 force constants in VASP, 4 runs (99 to 102 atoms): 499 to 977 s each on 16 vCPUs (AMD EPYC).", "r²SCAN+rVV10 elastic constants in VASP, 6 runs (99 to 102 atoms): 749 to 1,964 s each on 16 vCPUs (AMD EPYC, Intel Xeon).", "HSE06 levels in VASP, 4 runs (99 to 102 atoms): 165 to 291 s each on 16 vCPUs (AMD EPYC, Intel Xeon).", "r²SCAN optical spectrum in VASP, 4 runs (99 to 102 atoms): 588 to 995 s each on 16 vCPUs (AMD EPYC, Intel Xeon).", "melt and quench on the learned potential PET-MAD-S 1.6 (with VASP's single points, to correct its pressure), 2 runs (102 atoms): 5,303 to 6,461 s each on 4 vCPUs (Intel Xeon)."]}